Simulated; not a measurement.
{"property": "XPS core-level shifts at a defect", "host": "4H-SiC", "formula": "SiC", "space_group": "P6_3mc", "defect": "Nb on a site of Si", "symbol": "Nb_Si(+1)", "charge": 1, "series": ["Core-level shifts of the host's atoms around a guest on a site of Si in 4H-SiC"], "method": "Every value is calculated by DFT, and not measured, in the plane-wave PAW program VASP 6.6.1. The cell has 160 sites, on a lattice from r²SCAN in our DFT code, with one mean-value k-point, a cutoff of 410 eV and the PAW files C, Nb_sv and Si_GW. The start is the lowest state of this charge in an earlier search of many sites, shapes and spins, in r²SCAN and HSE06. Its relaxation is in the meta-GGA r²SCAN, as a closed shell. That state's bonds, charges and core levels are used to choose at most three atoms, within 5.5 Å of the defect. On that structure, r²SCAN, the screened hybrid HSE06 and the GGA PBEsol give each one's binding energy as the difference of two total energies (ΔSCF), without and with a whole core hole. Its electron leaves the cell, the valence electrons relax, and the atoms and the other core electrons are held. The hole has no spin, and there is no spin–orbit coupling. Such an energy holds a constant of the PAW file, so only its shift is given, from a reference in the same supercell. Our own code aligns each cell with the perfect one by its far atoms' core levels, and takes out the potential of a charged defect's images, as Kumagai and Oba's point charges (Phys. Rev. B 89, 195205) in the crystal's calculated static permittivity. Bader charges are from critic2, with the smooth valence density summed in the whole density's basins, so they can differ from all-electron ones. The warm-ups start from neutral atoms' density, which in a charged cell draws a harmless warning from VASP's mixer (BRMIX).", "definitions": "A positive shift is to a higher binding energy. It's that between two peaks of one sample, with one Fermi level, in the limit of few defects. A defect that moves the Fermi level also moves all the peaks together, which isn't counted. A charged defect's own potential is counted, with no screening by free carriers or by a nearby defect of the other sign. The initial-state part is from the Kohn–Sham core level in the ground state, and the screening part is the rest, which is negative where the electrons screen the hole better than at the reference. The final state is the one that an SCF with a closed shell reached, and there are no satellites, widths or intensities. Few atoms lie beside a dilute defect, so a shift doesn't show that its peak could be seen. A small v is a vacancy.", "lab_check": "This method missed its lab check, whose mark was a mean miss of 25%. On 36 shifts of a host's atom with one or two known bonds changed, r²SCAN's mean miss was 0.63 eV, or 56% of the measured shifts' mean size (59% in HSE06 and 52% in PBEsol). Of the 34 that were measured at 0.3 eV or more, it gave 33 the right sign and 1 almost no shift, but it gave the smaller shift of Si–H in silicon the wrong sign. All are lines of O, C, Si, Ge or As, so no metal's line was checked, and none was measured at a lone defect in a bulk crystal. They are of the same bond at a surface, at an interface or in a film, where its strain, screening and charge differ. Our shift was too large in 13 of the 14 where our defect was charged (mostly O–H), and too small in 15 of the 22 where it was neutral. On 6 shifts between two forms of a guest, mostly in heavily doped or implanted samples, r²SCAN's mean miss was 2.55 eV (89%), with every sign right. Most of that miss is from two shifts in SiO₂ between forms of opposite charge, which it made about 2.5 times too large.", "known_error": "In our tests in r²SCAN, a cell about twice as large moved 35 shifts at 16 charged defects by a mean 0.02 eV (1.5% of their mean size) and at most 0.08, and 12 shifts at 6 neutral ones by a mean 0.04 eV (6%) and at most 0.15, at a deep defect in silicon. A cutoff of 600 eV with harder PAW files for the light elements moved 20 shifts by a mean 0.01 eV (0.7%). Like atoms' core levels in the perfect cells differ by up to 0.04 eV, and mostly by under 0.01, so a shift of under 0.1 eV means little. Searching 47 defects again, with three times the random moves, found a state that was over 0.1 eV lower at 5 of their 154 stable charges (3%), all in oxides.", "notes": ["Nb's own line isn't given, as this defect is the reference for Nb's other forms in this crystal.", "In our tests on a few gas molecules, the frozen core of this PAW file for Si made Si 2p shifts about 10% larger than all-electron ΔSCF's in PySCF with bonds to F or Cl, and about 20% with bonds to O."], "lines": [{"line": "C 1s", "atom": "C3", "which": "the C whose bonds the defect changes most, or one of several such, which is on or near a site of its own, 2.0 Å from the nearest part of the defect", "neighbours_in_r²SCAN": "3 Si at 1.88 to 1.89 Å and 1 Nb at 2.02 Å", "Bader_charge_in_r²SCAN_e": -2.41, "against": "the line of C on the same kind of site in the perfect crystal", "shift_eV": {"r²SCAN": 0.28, "HSE06": 0.3, "PBEsol": 0.27}, "shift_from_the_mean_line_of_all_its_sites_eV": {"r²SCAN": 0.25, "HSE06": 0.28, "PBEsol": 0.25}, "agreement_between_methods": "The three methods agree on the sign. They span 0.03 eV, or 11% of their mean size.", "parts_in_r²SCAN_eV": {"initial_state": 0.5, "screening": -0.22}, "alignment_and_images_included_in_r²SCAN_eV": 0.4, "reference_sites_in_r²SCAN": [{"is_this_atom's": true, "share": 0.5, "neighbours": "4 Si at 1.88 to 1.90 Å", "Bader_charge_e": -2.73, "shift_from_the_mean_eV": -0.03}, {"share": 0.5, "neighbours": "4 Si at 1.89 Å", "Bader_charge_e": -2.73, "shift_from_the_mean_eV": 0.03}]}, {"line": "C 1s", "atom": "C6", "which": "of the C at and around the defect, the one with the largest initial-state shift, which is on or near a site of its own, 3.0 Å from the nearest part of the defect", "neighbours_in_r²SCAN": "4 Si at 1.90 to 1.93 Å", "Bader_charge_in_r²SCAN_e": -2.72, "against": "the line of C on the same kind of site in the perfect crystal", "shift_eV": {"r²SCAN": 0.59, "HSE06": 0.6, "PBEsol": 0.56}, "shift_from_the_mean_line_of_all_its_sites_eV": {"r²SCAN": 0.61, "HSE06": 0.63, "PBEsol": 0.59}, "agreement_between_methods": "The three methods agree on the sign. They span 0.04 eV, or 7% of their mean size.", "parts_in_r²SCAN_eV": {"initial_state": 0.69, "screening": -0.1}, "alignment_and_images_included_in_r²SCAN_eV": 0.39, "reference_sites_in_r²SCAN": [{"share": 0.5, "neighbours": "4 Si at 1.88 to 1.90 Å", "Bader_charge_e": -2.73, "shift_from_the_mean_eV": -0.03}, {"is_this_atom's": true, "share": 0.5, "neighbours": "4 Si at 1.89 Å", "Bader_charge_e": -2.73, "shift_from_the_mean_eV": 0.03}]}, {"line": "Si 2p", "atom": "Si8", "which": "of the Si at and around the defect, the one with the largest initial-state shift, which is on or near a site of its own, 3.1 Å from the nearest part of the defect", "neighbours_in_r²SCAN": "4 C at 1.87 to 1.90 Å", "Bader_charge_in_r²SCAN_e": 2.73, "against": "the line of Si on the same kind of site in the perfect crystal", "shift_eV": {"r²SCAN": 0.47, "HSE06": 0.48, "PBEsol": 0.45}, "shift_from_the_mean_line_of_all_its_sites_eV": {"r²SCAN": 0.49, "HSE06": 0.5, "PBEsol": 0.47}, "agreement_between_methods": "The three methods agree on the sign. They span 0.03 eV, or 6% of their mean size.", "parts_in_r²SCAN_eV": {"initial_state": 0.5, "screening": -0.03}, "alignment_and_images_included_in_r²SCAN_eV": 0.39, "reference_sites_in_r²SCAN": [{"share": 0.5, "neighbours": "4 C at 1.88 to 1.89 Å", "Bader_charge_e": 2.74, "shift_from_the_mean_eV": -0.02}, {"is_this_atom's": true, "share": 0.5, "neighbours": "4 C at 1.89 to 1.90 Å", "Bader_charge_e": 2.73, "shift_from_the_mean_eV": 0.02}]}], "structure_in_r²SCAN": {"shape": "One Nb lies on a 4-fold site of Si, with 4 C at 2.02 to 2.04 Å. The site of Si that holds Nb is of kind 1 of 2, which has 4 C at 1.88 to 1.89 Å in the perfect crystal.", "largest_force_eV_per_Å": 0.02, "triplet_above_the_closed_shell_at_this_structure_and_k_point_eV": 2.35, "nearest_and_most_shifted_atoms": {"columns": "atom, x, y and z (Å from the defect's middle), Bader charge (e), and initial-state shift (eV; C 1s and Si 2p) from its own site in the perfect crystal, or for one of the defect's own atoms from its reference", "rows": ["Nb1 0.000 0.000 0.000 +1.94 –", "C2 0.002 -1.927 -0.606 -2.41 +0.50", "C3 -1.668 0.966 -0.604 -2.41 +0.50", "C4 1.672 0.967 -0.604 -2.41 +0.48", "C5 0.000 0.005 2.041 -2.42 +0.51", "C6 0.000 0.003 -3.045 -2.72 +0.69", "Si7 0.001 -1.814 -2.491 +2.73 +0.50", "Si8 -1.573 0.911 -2.491 +2.73 +0.50", "Si9 1.575 0.912 -2.490 +2.73 +0.50", "Si10 1.572 -2.703 0.073 +2.74 +0.46", "Si11 -1.556 2.716 0.074 +2.74 +0.46", "Si12 -1.572 -2.708 0.073 +2.74 +0.48", "Si13 -3.132 -0.005 0.072 +2.74 +0.48", "Si14 3.134 -0.003 0.074 +2.74 +0.47", "Si15 1.562 2.717 0.073 +2.74 +0.47", "Si16 1.564 -0.898 2.606 +2.73 +0.49", "Si17 -1.565 -0.900 2.606 +2.73 +0.49"]}, "primitive_cell_Å": ["3.0779 0.0000 0.0000", "-1.5390 2.6655 0.0000", "0.0000 0.0000 10.0772"], "supercell_matrix": [[0, 4, 0], [2, -1, -1], [-5, -2, 0]], "nearest_image_Å": 12.3}, "run_times": ["r²SCAN relaxation in VASP, with core levels and a triplet's single point (160 atoms): 366 s on 16 vCPUs (Intel Xeon).", "r²SCAN relaxation of the perfect cell in VASP, with core levels and Bader charges (160 atoms): 369 s on 16 vCPUs (AMD EPYC).", "r²SCAN single point in VASP, and its Bader charges in critic2, 2 runs (160 atoms): 175 to 228 s each on 16 vCPUs (AMD EPYC).", "r²SCAN single points without a core hole and with each, in VASP, from a semilocal warm-up, 3 runs (160 atoms): 379 to 752 s each on 16 vCPUs (AMD EPYC, Intel Xeon).", "HSE06 single point without a core hole, in VASP, from a semilocal warm-up, 2 runs (160 atoms): 385 to 651 s each on 16 vCPUs (AMD EPYC).", "HSE06 single point with a core hole, in VASP, from a semilocal warm-up, 7 runs (160 atoms): 397 to 755 s each on 16 vCPUs (AMD EPYC).", "PBEsol single points without a core hole and with each, in VASP, from a semilocal warm-up, 3 runs (160 atoms): 191 to 276 s each on 16 vCPUs (AMD EPYC).", "PBEsol single point without a core hole, in VASP, from a semilocal warm-up (160 atoms): 72 s on 16 vCPUs (AMD EPYC)."]}